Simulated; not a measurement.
{"formula": "GePTe", "space_group": "Pnna", "property": "one free layer's structure and bands, and the energy to peel it off the crystal", "method": {"name": "r²SCAN+rVV10, with HSE06 for the gap that is marked so", "program": "dft", "known_error": "In our tests its exfoliation energies lay within the wide scatter of measurements for three crystals and 35% under the one measurement for a fourth, the gaps of 11 monolayers were on average a fifth narrower than tunnelling spectra give on a substrate (which itself narrows them), and the ionisation energies of three dichalcogenides were within 0.15 eV of the usual values on a substrate, so that with the narrow gaps their affinities came out 0.4 to 0.6 eV too large, while wide-gap BN's ionisation energy was 1.5 eV too small. Those tests were all without HSE06."}, "notes": ["X lies along the layer's a, and Y along its b.", "Here k is in the reciprocal vectors of the layer's cell.", "The layer's other figures leave out spin–orbit coupling.", "The shortest contact between the crystal's layers is Te–Te.", "The layer was relaxed with about 14 Å of vacuum between its images, keeping its symmetry, and wasn't tested for distortions or unstable vibrations. Its cell is converged to about 0.3% by its stress, with any steps made between relaxations in fixed cells.", "The space group and the ground state are the bulk crystal's, as are the sizes of the errors in the later notes, though their warnings about the method hold for the layer too.", "The remaining notes are on the crystal's structure and ground state.", "Without spin–orbit coupling, a narrow gap in r²SCAN+rVV10 of a compound of Sb, Te, Hg or Tl can be too wide as well as too narrow."], "caution": "Some of these results are doubtful; see the notes after them.", "structure": {"free_layer": {"layer_group_in_its_standard_setting": "p2_122", "cell": {"a": 5.016, "b": 10.253, "gamma": 90.0}, "columns": ["element", "x", "y", "height_Å"], "atoms": [["Ge", 0.0, 0.5, -0.555], ["Ge", 0.4739, 0.75, 0.0], ["Ge", 0.5261, 0.25, 0.0], ["Ge", 0.0, 0.0, 0.555], ["P", 0.329, 0.0674, -1.02], ["P", 0.6711, 0.9326, -1.02], ["P", 0.329, 0.4326, 1.02], ["P", 0.6711, 0.5674, 1.02], ["Te", 0.1848, 0.6825, -2.03], ["Te", 0.8152, 0.3175, -2.03], ["Te", 0.1848, 0.8175, 2.03], ["Te", 0.8152, 0.1825, 2.03]], "relaxed_in": "r²SCAN+rVV10"}, "bulk_crystal": {"cell": {"a": 5.113, "b": 10.127, "c": 13.386}, "sites": [["Ge", "4c", 0.25, 0, 0.2173], ["Ge", "4d", 0.7279, 0.25, 0.25], ["P", "8e", 0.0811, 0.5685, 0.8321], ["Te", "8e", 0.068, 0.6801, 0.3981]], "relaxed_in": "r²SCAN+rVV10", "starting_structure": "a guess, made by putting other elements into a known structure and scaling its cell"}}, "values": {"exfoliation_energy_meV_per_Å2": 14.7, "exfoliation_energy_meV_per_atom": 63, "exfoliation_energy_from_a_better_stacking_meV_per_Å2": 15.1, "layer_band_gap_eV": 1.56, "layer_gap_is_direct": null, "layer_least_direct_gap_eV": 1.62, "layer_least_direct_gap_at": "a point 0.3 of the way from Γ to X", "layer_band_gap_hse06_eV": 2.03, "layer_band_gap_with_spin_orbit_eV": 1.54, "layer_ionisation_energy_eV": 5.37, "layer_electron_affinity_eV": 3.81, "layer_magnetic_order": "none", "layer_thickness_between_outermost_nuclei_Å": 4.06, "layer_strain_when_freed_percent": {"least": -1.9, "greatest": 1.2}, "layer_spacing_in_the_crystal_Å": 6.69, "shortest_contact_between_layers_Å": 3.74}, "ground_state": {"method": "r²SCAN+rVV10", "program": "dft", "energy_above_hull_meV_per_atom": 45, "magnetic_order": "none"}, "notes_on_the_results": {"notes": ["By an estimate from runs of rigid layers, the crystal would gain 0.4 meV/Å² by sliding its layers to another stacking.", "The layer's gap comes out indirect, with its valence top at Γ and its conduction bottom at a point near k = (0.17, 0.12), but by under 0.1 eV, too little for the method to settle.", "In HSE06, by the DFT code, at the same positions and without spin–orbit coupling, the layer's gap is 2.03 eV, direct or nearly so. The crystal's gap in HSE06 is 1.60 eV.", "In the DFT code's r²SCAN+rVV10, the layer's gap is 1.54 eV with spin–orbit coupling and 1.56 eV without.", "The remaining notes are on the crystal's structure and ground state.", "The crystal's relaxation moved far from the starting structure."]}, "run_times": {"this_property": ["r²SCAN+rVV10 single point, 4 runs: from 18 s to 30 s (both of those: 12 atoms, 15 k-points, cell with vacuum) on 4 vCPUs (Intel Xeon), summing to 1.7 min.", "r²SCAN+rVV10 single point, 49 runs (24 atoms, 30 k-points): 7 to 44 s each on 16 vCPUs, summing to 10 min.", "r²SCAN+rVV10 relaxation in a fixed cell, 4 runs (12 atoms, 15 k-points, cell with vacuum): from 8 s (5 steps) to 14 s (6 steps) on 16 vCPUs, summing to 41 s.", "r²SCAN+rVV10 single point with band energies, 5 runs (12 atoms, cell with vacuum): from 7 s (15 k-points, bands at 17 k-points) to 10 s (12 k-points, bands at 30 k-points) on 16 vCPUs (AMD EPYC), summing to 42 s.", "r²SCAN+rVV10 single point with band energies (12 atoms, 12 k-points, bands at 10 k-points, cell with vacuum): 38 s on 4 vCPUs (Intel Xeon).", "HSE06 single point with band energies, 2 runs: 20 s (12 atoms, 8 k-points, bands at 2 k-points, cell with vacuum) and 22 s (24 atoms, 20 k-points, bands at 1 k-point) on 32 vCPUs (AMD EPYC).", "r²SCAN+rVV10+SOC single point with band energies (12 atoms, 8 k-points, bands at 16 k-points, cell with vacuum): 19 s on 16 vCPUs (AMD EPYC).", "Together these used 3.7 vCPU-hours."]}}